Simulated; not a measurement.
{"formula": "Sr2AlRhO6", "space_group": "Fm-3m", "property": "electric field gradients and quadrupole couplings", "method": {"name": "r²SCAN", "program": "dft", "known_error": "In our tests on 74 crystals, none a known magnet or with a U, 83 quadrupole couplings lay typically 10% from the measured ones, but small ones can be far off, and in four salts with nearly degenerate d orbitals Fe's Mössbauer splittings were mostly 1.6 to 3 times too large."}, "notes": ["The gradients are for atoms at rest. Vzz is the tensor's principal value of largest size. A coupling is the size of eQVzz/h, for the isotope's tabulated quadrupole moment Q (Stone, IAEA, INDC(NDS)-0833, 2021).", "The gradients are those of the magnetic state, whose order, uneven filling of the orbitals or slight distortion can give a site a gradient or an asymmetry that the structure's symmetry forbids. Where it makes a site's atoms differ, the largest is given. An NQR line leaves out the hyperfine field of that order, which would split it.", "The remaining notes are on the crystal's structure and ground state.", "Without a U, r²SCAN can turn an insulating oxide or halide with moments into a metal.", "r²SCAN can give a metal moments that are too large, or that the real one lacks, and can choose the wrong order."], "caution": "Some of these results are doubtful; see the notes after them.", "values": {"sites": {"Sr": {"Vzz_1e21_V_per_m2": null}, "Al": {"Vzz_1e21_V_per_m2": -0.02}, "Rh": {"Vzz_1e21_V_per_m2": null}, "O": {"Vzz_1e21_V_per_m2": 9.49, "asymmetry": 0.01, "Vzz_axis": "along ⟨100⟩ (along its bonds to Al and Rh)", "isotope": "17O", "quadrupole_coupling_size_MHz": 5.88, "highest_NQR_line_MHz": 1.76}}}, "structure": {"cell": {"a": 7.687}, "sites": [["Sr", "8c", 0.25, 0.25, 0.25], ["Al", "4a", 0, 0, 0], ["Rh", "4b", 0.5, 0.5, 0.5], ["O", "24e", 0.2461, 0, 0]], "relaxed_in": "r²SCAN", "starting_structure": "a calculated one from the Alexandria database"}, "ground_state": {"method": "r²SCAN", "program": "dft", "energy_above_hull_meV_per_atom": 0, "magnetic_order": "antiferromagnetic"}, "notes_on_the_results": {"notes": ["In 10²¹ V/m², Vzz comes out as +0.06 (asymmetry 0.01) at Sr and +0.22 (asymmetry 0.01) at Rh. That isn't given as a value, since it changes much with the k-points.", "Among the atoms of O, Vzz lies along 3 different directions.", "By Löwdin's projections, O's p orbital along the axis of Vzz holds 1.52 electrons, and the two across it 1.73 each on average. These counts move charge from anions to cations, so they compare only between sites with like neighbours, and to about 0.03 electron. In our tests such counts followed large changes of a gradient, but not always those of about 10%.", "At Al, a coarser mesh of k-points may change the gradient by up to a quarter, or by 0.04 × 10²¹ V/m² where it is small.", "At Al the asymmetry comes out as 0.01, and 27Al's coupling and highest NQR line as 0.059 and 0.018 MHz. Only Vzz is given as a value, and it shows only that the gradient is near zero, since in a metal so small a one may be mostly the k-mesh's noise.", "The remaining notes are on the crystal's structure and ground state.", "The crystal's relaxation began in space group I4/m with 10 atoms in the primitive cell, and ended within 0.03 Å of the higher symmetry of space group Fm-3m.", "Against the structure on which the magnetic orders were first compared, the lowest one's relaxation shifts atoms by up to 0.04 Å.", "The ground state leaves out spin–orbit coupling, which is strong on Rh, and can change or remove the moments, and with them the order and any gap."]}, "run_times": {"this_property": ["r²SCAN single point with electric field gradients, 2 runs (20 atoms, spin-polarised): 47 s (450 k-points) and 98 s (864 k-points) on 16 vCPUs (AMD EPYC).", "r²SCAN single point (20 atoms, 512 k-points, spin-polarised): 88 s on 16 vCPUs (AMD EPYC).", "Together these used 62 vCPU-minutes."]}}